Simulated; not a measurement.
{"formula": "CsYP2Se5S2", "space_group": "C2", "property": "orbital make-up of the electronic states", "method": {"name": "r²SCAN+rVV10, with Löwdin's projections of the states", "program": "our DFT code", "known_error": "In our tests on 61 crystals, our DFT code and VASP agreed within 0.05 eV on a centre and 1 point on a share nine times in ten, but another choice of orbitals often changes a share by 10 to 60% of itself, and typically moves a centre by 0.1 eV, or by 0.3 for an early metal's d and 0.7 for a metal's p."}, "notes": ["Our DFT code projects the states on free atoms' orbitals, made orthogonal by Löwdin's method, and our own script averages over energy, so counts and shares are approximate.", "A shell's centre is the mean energy of the middle 80% of its filled states, over all its element's atoms, and its marks are the means around their 10% and 90% points. Its count includes its share of the bonds, so a formally empty shell has one too.", "Energies are from the valence-band top, and states are counted down to −17 eV. A shell may have gaps between its marks, so its centre is a mean and needn't be a level. Weight in a distant band can pull a mark far out, and the centre too.", "The shares of the highest filled and the lowest empty state are means over any states that are degenerate with them. Those within 0.3 eV can differ, since a flatter band nearby can outweigh that state.", "The rest of the states lies in shells that aren't named, such as most elements' outer s, or in no orbital, as between the atoms. Most metals' empty p shells aren't projected on, so their neighbours' counts and shares take in part of that weight.", "The empty d shell of Cs isn't projected on, so the other atoms' shares take in part of that weight.", "The d shell of Y is wide enough to take in part of the neighbours' states, so its weight in the filled states can be too high.", "These states are calculated without spin–orbit coupling, which would split Cs 5p and Se 4p.", "The remaining notes are on the crystal's structure and ground state.", "The gap in r²SCAN+rVV10 is typically 20 to 30% too narrow, by our tests."], "caution": "The crystal's structure or ground state is in some doubt; see the notes after the results.", "values": {"filled_shells": {"Cs 5p": {"electrons_per_atom": 6.0, "centre_eV": -7.54, "lower_mark_eV": -7.7, "upper_mark_eV": -7.4}, "Y 4d": {"electrons_per_atom": 1.7, "centre_eV": null, "lower_mark_eV": null, "upper_mark_eV": -0.6}, "P 3p": {"electrons_per_atom": 2.9, "centre_eV": null, "lower_mark_eV": null, "upper_mark_eV": -3.7}, "Se 4p": {"electrons_per_atom": 4.5, "centre_eV": -1.86, "lower_mark_eV": -5.5, "upper_mark_eV": -0.3}, "S 3p": {"electrons_per_atom": 4.6, "centre_eV": -2.23, "lower_mark_eV": -5.5, "upper_mark_eV": -0.5}}, "shares_within_0.3_eV_of_the_valence_band_top_percent": {"Se 4p": 78, "S 3p": 16, "Y 4d": 2, "P 3p": 1, "the rest": 3}, "shares_within_0.3_eV_of_the_conduction_band_bottom_percent": {"Se 4p": 36, "Y 4d": 21, "S 3p": 6, "P 3p": 4, "the rest": 33}, "shares_of_the_highest_filled_state_percent": {"Se 4p": 93, "Y 4d": 2, "S 3p": 1, "P 3p": 1, "the rest": 3}, "shares_of_the_lowest_empty_state_percent": {"Se 4p": 35, "Y 4d": 22, "S 3p": 4, "P 3p": 3, "the rest": 36}}, "structure": {"cell": {"a": 9.239, "b": 10.48, "c": 6.805, "beta": 97.09}, "sites": [["Cs", "2a", 0, 0, 0], ["Y", "2b", 0, 0.6429, 0.5], ["P", "4c", 0.1919, 0.2874, 0.6022], ["Se", "2b", 0, 0.1523, 0.5], ["Se", "4c", 0.1166, 0.4474, 0.7667], ["Se", "4c", 0.1752, 0.6652, 0.1855], ["S", "4c", 0.2035, 0.8242, 0.6348]], "relaxed_in": "r²SCAN+rVV10", "starting_structure": "a calculated one from the Open Quantum Materials Database"}, "ground_state": {"method": "r²SCAN+rVV10", "program": "our DFT code", "energy_above_hull_meV_per_atom": 38, "magnetic_order": "none"}, "notes_on_the_results": {"notes": ["Part of Y 4d lies far down, among the s bands, which pull its lower mark down to −11.4 eV, and can pull its centre too, which comes out at −2.84 eV, so neither is given as a value.", "Part of P 3p lies far down, among the s bands, which pull its lower mark down to −12.7 eV, and can pull its centre too, which comes out at −6.63 eV, so neither is given as a value.", "The highest energy at which Cs 5p holds most of the states is −7.33 eV, and the next band begins 2.00 eV above that.", "The remaining notes are on the crystal's structure and ground state.", "The crystal's relaxation moved far from the starting structure."]}, "run_times": {"this_property": ["Our DFT code, r²SCAN+rVV10 single point with density of states (11 atoms, 4×4×4 k-mesh, 8×8×8 k-mesh for the density of states): 31 s on 16 vCPUs (AMD EPYC)."]}}